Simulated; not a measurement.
{"formula": "CoPO4·H2O", "space_group": "C2/c", "property": "electric field gradients and quadrupole couplings", "method": {"name": "r²SCAN+U (U = 2.3 eV on Co)", "program": "dft", "known_error": "In our tests on 74 crystals, none a known magnet or with a U, 83 quadrupole couplings lay typically 10% from the measured ones, but small ones can be far off, and in four salts with nearly degenerate d orbitals Fe's Mössbauer splittings were mostly 1.6 to 3 times too large."}, "notes": ["The gradients are for atoms at rest. Vzz is the tensor's principal value of largest size. A coupling is the size of eQVzz/h, for the isotope's tabulated quadrupole moment Q (Stone, IAEA, INDC(NDS)-0833, 2021). A site's number counts its element's sites in the structure's order.", "The gradients are those of the magnetic state, whose order, uneven filling of the orbitals or slight distortion can give a site a gradient or an asymmetry that the structure's symmetry forbids. Where it makes a site's atoms differ, the largest is given. An NQR line leaves out the hyperfine field of that order, which would split it.", "Our tests had no ²H. Where water or a CH₃, NH₃ or NH₄ group turns, a measured coupling is an average, and can be far smaller.", "The remaining notes are on the crystal's structure and ground state.", "In our tests on oxides, the gap in r²SCAN with a U missed measured ones by 0.5 eV on average, and was about as often too wide as too narrow.", "r²SCAN+U can choose the wrong magnetic order, or give one to a crystal that really has none."], "caution": "Some of these results are doubtful; see the notes after them.", "structure": {"cell": {"a": 6.561, "b": 7.933, "c": 7.305, "beta": 114.04}, "sites": [["Co", "4c", 0.25, 0.25, 0], ["H", "8f", 0.091, 0.0485, 0.6996], ["P", "4e", 0, 0.4211, 0.25], ["O", "4e", 0, 0.8772, 0.25], ["O", "8f", 0.0347, 0.3073, 0.094], ["O", "8f", 0.2108, 0.4716, 0.8508]], "relaxed_in": "r²SCAN+U (U = 2.3 eV on Co)", "starting_structure": "a guess, made by putting other elements into another crystal's structure, and relaxing or resizing it with learned potentials"}, "values": {"sites": {"Co": {"Vzz_1e21_V_per_m2": 11.1, "asymmetry": 0.78, "Vzz_axis": "at 15° to its shortest bond (to O)", "isotope": "59Co", "quadrupole_coupling_size_MHz": 113, "highest_NQR_line_MHz": 22.6}, "H": {"Vzz_1e21_V_per_m2": 2.42, "asymmetry": 0.07, "isotope": "2H", "quadrupole_coupling_size_MHz": 0.167, "highest_NQR_line_MHz": 0.128}, "P": {"Vzz_1e21_V_per_m2": -1.06, "asymmetry": 0.58}, "O1": {"Vzz_1e21_V_per_m2": 7.74, "asymmetry": 0.82, "isotope": "17O", "quadrupole_coupling_size_MHz": 4.79, "highest_NQR_line_MHz": 1.3}, "O2": {"Vzz_1e21_V_per_m2": 9.31, "asymmetry": 0.31, "isotope": "17O", "quadrupole_coupling_size_MHz": 5.76, "highest_NQR_line_MHz": 1.7}, "O3": {"Vzz_1e21_V_per_m2": 8.65, "asymmetry": 0.68, "isotope": "17O", "quadrupole_coupling_size_MHz": 5.35, "highest_NQR_line_MHz": 1.49}}}, "ground_state": {"method": "r²SCAN+U", "program": "dft", "energy_above_hull_meV_per_atom": 8, "magnetic_order": "antiferromagnetic", "kind_of_order_is_decided_in_this_method": false}, "notes_on_the_results": {"notes": ["By Löwdin's projections, Co's d orbitals hold 6.82 electrons, and dxy + dx²−y² − (dxz + dyz)/2 − dz² is +0.65, with z along the axis of Vzz. These counts move charge from anions to cations, so they compare only between sites with like neighbours, and to about 0.03 electron. A positive imbalance makes Vzz more positive, but uneven p orbitals, which aren't counted, often outweigh it.", "Where the asymmetry is near 1, Vzz's sign and axis say little.", "The remaining notes are on the crystal's structure and ground state.", "The electrons with a U may settle in several states, and this is the lowest that a search found in this cell."]}, "run_times": {"this_property": ["r²SCAN+U single point with electric field gradients (18 atoms, 245 k-points, spin-polarised): 39 s on 16 vCPUs (Intel Xeon).", "r²SCAN+U single point (18 atoms, 245 k-points, spin-polarised): 63 s on 16 vCPUs (Intel Xeon).", "Together these used 27 vCPU-minutes."]}}